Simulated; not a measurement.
{"formula": "CsK2Ho(PO4)2", "space_group": "P-3m1", "property": "point defect", "of": {"defect": "interstitial H"}, "method": {"name": "HSE06 supercell at one k-point, with the atoms held where r²SCAN left them after a search in PBEsol, and corrected for its size", "program": "VASP 6.6.1, with our DFT code for the band gap and the permittivities, and pydefect 0.10.1 for the correction", "known_error": "Hydrogen's levels were 0.09 eV from measured ones on average in eight semiconductors, though in wide gaps it came out deep where a shallow state is also seen."}, "notes": ["Charges from +1 to −1 were calculated, in a supercell of 56 atoms whose images lie 9.8 Å apart. There, at one mean-value k-point, away from Γ, VASP relaxed eleven defect structures with PBEsol, and then, with r²SCAN, the best at each charge that the defect held. A relaxation stops, often at its first step in the second functional, once it is predicted to gain under 4 meV more in the first or 8 meV in the second, and that gain is counted. One that runs out of steps may have up to 50 meV left. The size correction (after Kumagai and Oba) uses a static permittivity of 8.0 to 8.7 by axis.", "Only its likeliest places were calculated, so a lower one may have been missed. Only the nearest neighbours are listed, so longer bonds may be left out.", "The remaining notes are on the crystal's structure and ground state.", "Ho is calculated as trivalent, with its 4f electrons held in the core, so their moment and levels are left out. Its PAW file is pslibrary's, regenerated with an added f projector that was set by agreement with VASP.", "The gap in r²SCAN is usually too narrow, but the 4f levels that are left out, above all Pr's and Tb's, can really lie inside a wide gap, and make the real one narrower still."], "caution": "Some of these results are doubtful; see the notes after them.", "structure": {"cell": {"a": 5.651, "c": 7.955}, "sites": [["Cs", "1a", 0, 0, 0], ["K", "2d", "1/3", "2/3", 0.254], ["Ho", "1b", 0, 0, 0.5], ["P", "2d", "1/3", "2/3", 0.7313], ["O", "2d", "1/3", "2/3", 0.9214], ["O", "6i", 0.1849, 0.8151, 0.6624]], "relaxed_in": "r²SCAN", "starting_structure": "a measured one from the Crystallography Open Database"}, "values": {"host_band_gap_eV": 6.8, "stable_charges": [1, -1], "transition_levels": [{"charges": "+1/-1", "above_valence_band_eV": 4.77, "below_conduction_band_eV": 2.03}]}, "ground_state": {"method": "r²SCAN", "program": "our DFT code", "energy_above_hull_meV_per_atom": 0, "magnetic_order_without_4f_moments": "none"}, "notes_on_the_results": {"notes": ["VASP then ran HSE06 on three of the defect's structures and on the perfect cell, with the atoms held. Those are the states that were stable in r²SCAN or might become so, and the hybrid hasn't tested any other charge. The valence-band top is the perfect cell's highest level, moved by r²SCAN's step from its k-point to the true top, and the gap of 6.8 eV is HSE06's by our DFT code. The 4f electrons of Ho are held in the core, so any band edge, level or trapping that they would bring is left out.", "As the Fermi level rises through the gap, the defect's charge goes from +1 to −1. (+1/−1) lies 4.77 eV above the valence-band top and 2.03 eV below the conduction-band bottom. It takes more than one electron at once (negative U), and there the charge 0 lies 0.79 eV higher.", "Counting from the valence-band top, the study from r²SCAN's energies, in the same gap, has (+1/−1) at 4.68 eV.", "At a charge of +1, it has 1 O at 1.04 Å. At a charge of −1, it has 1 P at 1.51 Å, and one O atom has moved 0.8 Å away from it.", "HSE06 often makes so wide a gap too narrow, by a few tenths of an eV or, in the widest, by over 2 eV, so levels may lie further from one edge or both than is given, and one just inside the true gap may be missed."]}, "run_times": {"this_property": ["Our DFT code, r²SCAN single point (14 atoms, 48 k-points): 7 s on 4 vCPUs (AMD EPYC).", "Our DFT code, HSE06 single point with band energies (14 atoms, 36 k-points, bands at 1 k-point): 33 s on 16 vCPUs (AMD EPYC).", "Our DFT code, r²SCAN single point with band energies (14 atoms, 100 k-points, bands at 4 k-points): 12 s on 4 vCPUs (AMD EPYC).", "Our DFT code, r²SCAN DFPT Γ-point phonons, permittivity and Born charges with their ground state (14 atoms, 48 k-points): 2.5 min on 16 vCPUs (AMD EPYC).", "pydefect, finite-size charge corrections, 13 runs: 2 to 4 s each on 4 vCPUs, summing to 34 s.", "Its runs, timed or not, include those on the perfect crystal, and the semilocal search for the defect's structures."]}}